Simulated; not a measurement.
{"fragment": "cyclo[CH(SiH)CHCHCHCH]", "formula": "SiC5H6", "face": "TaSi₂(10-12)", "about": "Part of a network of reactions for the thermal atomic layer deposition of TaSi2 on itself. The slab was cut from the crystal at rev-vdW-DF2's lattice (a = 4.800, c = 6.586 Å), and is 7.6 Å thick, with its lowest 52% of atoms held and Si outermost. In rev-vdW-DF2 it had the lowest surface energy of 24 endings of 6 low-index faces that aren't polar, each in its smallest cell, at chemical potentials midway between those of the film's equilibria with its two neighbouring solids. In rev-vdW-DF2's tests of this slab with Cl, CO and an adatom, a finer k-mesh than the energies' moved an energy of adsorption by up to 0.009 eV (0.6%), a wider cell (where the site was the same) by 0.01 eV (0.7%), and more held layers by 0.06 eV (3.8%), where the percentages are of those energies' mean size.", "method": "Plane-wave PAW DFT. rev-vdW-DF2 made the structures and vibrations, from starts that learned potentials proposed, and r²SCAN+rVV10, optB88-vdW and RPBE are single points on those structures. optB88-vdW is close kin to rev-vdW-DF2, so their agreement shows little, and RPBE has no dispersion, so it binds large fragments too weakly. A star marks what is adsorbed. Each fragment is alone in its cell on a clean face, where a film that grows is crowded and rough. Energies are electronic, with no zero-point energy unless they say so. The slab is Ta27Si60, with its lowest 45 atoms held, in a cell of 1.53 nm² by 25 Å, with a dipole correction. Its k-mesh is 2×2 shifted for structures and 3×3 shifted for energies, which are extrapolated from a Gaussian smearing of 0.2 eV. Each energy had a search for lower electronic states. rev-vdW-DF2's also tested for a magnet, and the other methods have spin only where it found one. Free molecules and solids were relaxed in rev-vdW-DF2 too, in cells and meshes of their own, and each method has one cutoff for them and the slab. Atoms count as bonded within 1.22 times the sum of their covalent radii plus 0.1 Å, and hollows of different stacking aren't told apart. Wavenumbers are with the slab held still, so by the reduced mass the stretch of a bond to one of its atoms is too low, by up to about half where that atom is much the lighter.", "search": "The learned potential PET-MAD relaxed 112 starts, which were made by docking it at random sites. It then tried 96 changes to the lowest. Another learned potential relaxed 144 more starts. DFT relaxed 5 of the proposed structures.", "known_errors": ["Against 9 binding energies of H, O and small molecules on Ru, Rh and Ir, derived from measurements, the mean absolute error was 0.33 eV (29% of the mean size) in rev-vdW-DF2, 0.49 (43%) in r²SCAN+rVV10, 0.33 (29%) in optB88-vdW and 0.29 (25%) in RPBE. In rev-vdW-DF2, all of them were too strong. RPBE's error is mostly that of NH₃ and two alkanes, which it binds too weakly or not at all. In rev-vdW-DF2, 7 differences between them of over 0.2 eV (0.61 on average) were 25% off, and 100% had the right sign. So rev-vdW-DF2 missed our pass mark (0.2 eV and 25%, with differences under 50% off and 85% right in sign). Trends between faces are barely tested. No measured case had a halogen, a precursor or a large ligand, or was on Mo or a compound.", "A random 75 early fragments were searched again, about three times as hard and from another seed. In rev-vdW-DF2 that found a state over 0.1 eV lower (3% of a mean formation energy) in 6 of them, by at most 0.8 eV. The larger ones among them had had about 50 to 65 starts on PET-MAD, where later ones have 112."], "first_starts_that_became_something_else_on_PET-MAD": {"[CH]1[CH][CH]2[SiH][CH]2[CH]1*": 15, "(Cp)* + SiH*": 4, "cyclo[CCH(SiH)CHCHCH]* + H*": 1, "[CH]1[CH][CH]2[CH]3[CH]1[SiH]23*": 1, "others": 2}, "formation_energy_eV": {"reaction": "SiH4(g) + 5 CH4(g) → cyclo[CH(SiH)CHCHCHCH]* + 9 H2(g)", "rev-vdW-DF2": 4.35, "r²SCAN+rVV10": 5.07, "optB88-vdW": 4.56, "RPBE": 6.27, "range": "1.92 eV, 38% of their mean size (0.72 eV without RPBE)", "signs": "agree"}, "in_rev-vdW-DF2": {"bonded": "Si to 2 Si and 2 Ta; H to 1 Ta; C to 1 Si (×2)", "bonds_to_the_slab_Å": {"Si1–Si(s)": [2.45, 2.53], "Si1–Ta(s)": [2.6, 2.7], "H2–Ta(s)": [1.88], "C5–Si(s)": [2.04], "C11–Si(s)": [2.04]}, "own_bonds_Å": {"Si1–H2": 1.79, "Si1–C3": 1.93, "C3–C5": 1.55, "C5–C7": 1.48, "C7–C9": 1.36, "C3–C11": 1.56, "C9–C11": 1.48}, "bader_charge_e": -1.26, "bader_charges_e": {"Si1": 0.71, "C3": -0.59, "C5": -0.47, "C7": -0.06, "C9": -0.05, "C11": -0.48}, "work_function_eV": {"clean": 4.94, "with_it": 4.46}, "d_band_centre_of_the_bonded_atoms_when_clean_eV": 0.59, "largest_move_of_a_slab_atom_Å": 0.38, "wavenumbers_cm-1": "122 138 216 221 240 276 312 347 449 531 580 659 732 755 767 851 883 906 909 963 994 1010 1013 1073 1089 1149 1220 1234 1325 1504 1520 2919 2950 2968 3079 3101", "poses_and_their_eV_above_it_on_the_structures_mesh": [["Si to 2 Si and 2 Ta; H to 1 Ta; C to 1 Si (×2)", 0.0], ["Si to 2 Si and 2 Ta; H to 1 Ta; C to 1 Si (×2)", 0.27], ["Si to 1 Si and 2 Ta; H to 1 Ta; C to 1 Si (×2)", 0.5], ["Si to 1 Si and 1 Ta; C to 1 Si (×2); C to 1 Ta (×2)", 0.52]], "structure_Å": "Si1 0.00 0.00 0.44; H2 0.82 -1.58 0.63; C3 -1.17 -0.57 1.86; H4 -0.68 -0.46 2.84; C5 -2.55 0.15 1.90; H6 -2.59 0.99 2.61; C7 -3.51 -0.94 2.17; H8 -4.56 -0.77 2.42; C9 -2.95 -2.17 1.98; H10 -3.48 -3.12 2.05; C11 -1.52 -2.07 1.62; H12 -0.87 -2.76 2.18; Ta(s) -1.68 -0.37 -1.65; Ta(s) 1.28 -1.57 -1.19; Si(s) -0.92 2.11 -0.62; Si(s) 2.11 0.99 -0.33; Si(s) -3.24 0.97 0.16; Si(s) -1.16 -2.65 -0.30"}, "run_times": ["a search for a fragment's poses with the learned potential PET-MAD (99 atoms): 685 s on 16 vCPUs (AMD EPYC).", "relaxations with a learned potential, and not DFT (99 atoms): 32 s on one shared H100.", "rev-vdW-DF2 relaxation of a slab, 6 runs (87 to 99 atoms): 36 to 190 s each on 16 vCPUs (AMD EPYC).", "rev-vdW-DF2 single point on a slab, with a search for lower electronic states, 3 runs (87 to 99 atoms): 24 to 417 s each on 16 vCPUs (AMD EPYC).", "r²SCAN+rVV10 single point on a slab, with a search for lower electronic states, 2 runs (87 to 99 atoms): 135 to 387 s each on 16 vCPUs (AMD EPYC, Intel Xeon).", "optB88-vdW single point on a slab, with a search for lower electronic states, 2 runs (87 to 99 atoms): 43 to 110 s each on 16 vCPUs (AMD EPYC, Intel Xeon).", "RPBE single point on a slab, with a search for lower electronic states, 2 runs (87 to 99 atoms): 48 to 121 s each on 16 vCPUs (AMD EPYC, Intel Xeon).", "rev-vdW-DF2 force constants of an adsorbate by finite differences in the DFT code, 2 runs (99 atoms): 834 to 1,132 s each on 16 vCPUs (Intel Xeon)."]}